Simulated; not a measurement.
{"formula": "SrLaCuTe2S", "space_group": "Cmcm", "property": "orbital make-up of the electronic states", "method": {"name": "r²SCAN+rVV10, with Löwdin's projections of the states", "program": "our DFT code", "known_error": "In our tests on 61 crystals, our DFT code and VASP agreed within 0.05 eV on a centre and 1 point on a share nine times in ten, but another choice of orbitals often changes a share by 10 to 60% of itself, and typically moves a centre by 0.1 eV, or by 0.3 for an early metal's d and 0.7 for a metal's p."}, "notes": ["Our DFT code projects the states on free atoms' orbitals, made orthogonal by Löwdin's method, and our own script averages over energy, so counts and shares are approximate.", "A shell's centre is the mean energy of the middle 80% of its filled states, over all its element's atoms, and its marks are the means around their 10% and 90% points. Its count includes its share of the bonds, so a formally empty shell has one too.", "Energies are from the valence-band top, and states are counted down to −12 eV, or −17 for La 5d, Te 5s, Te 5p and S 3p. A shell may have gaps between its marks, so its centre is a mean and needn't be a level. Weight in a distant band can pull a mark far out, and the centre too.", "The shares of the highest filled and the lowest empty state are means over any states that are degenerate with them. Those within 0.3 eV can differ, since a flatter band nearby can outweigh that state.", "The rest of the states lies in shells that aren't named, such as most elements' outer s, or in no orbital, as between the atoms. Most metals' empty p shells aren't projected on, so their neighbours' counts and shares take in part of that weight.", "The empty d shell of Sr is projected on for the shares, and not for the counts.", "The d shells of Sr and La are wide enough to take in part of the neighbours' states, so their weight in the filled states can be too high.", "The f shell of La is empty in the free atom, so its count is mixed in from other states, and its weight in the filled states depends much on the projection.", "These states are calculated without spin–orbit coupling, which would split Te 5p.", "The remaining notes are on the crystal's structure and ground state.", "r²SCAN+rVV10 puts Cu's and Ag's filled d levels too high, so such a compound's gap is typically 0.6 to 1.1 eV too narrow, and can close.", "With spin–orbit coupling a gap in r²SCAN+rVV10 is usually too narrow, so it needn't be nearer the real one than the gap without."], "structure": {"cell": {"a": 4.302, "b": 14.271, "c": 10.925}, "sites": [["Sr", "4c", 0, 0.2812, 0.25], ["La", "4a", 0, 0, 0], ["Cu", "4c", 0, 0.5253, 0.25], ["Te", "8f", 0, 0.3481, 0.5747], ["S", "4c", 0, 0.9353, 0.25]], "relaxed_in": "r²SCAN+rVV10", "starting_structure": "a calculated one from the Open Quantum Materials Database"}, "values": {"filled_shells": {"La 5d": {"electrons_per_atom": 2.0, "centre_eV": null, "lower_mark_eV": null, "upper_mark_eV": -0.8}, "La 4f": {"electrons_per_atom": 0.2, "centre_eV": -1.41, "lower_mark_eV": -3.7, "upper_mark_eV": -0.3}, "Cu 3d": {"electrons_per_atom": 9.8, "centre_eV": -1.91, "lower_mark_eV": -3.1, "upper_mark_eV": -0.8}, "Te 5s": {"electrons_per_atom": 1.8, "centre_eV": -10.49, "lower_mark_eV": -10.9, "upper_mark_eV": -8.8}, "Te 5p": {"electrons_per_atom": 4.8, "centre_eV": -2.06, "lower_mark_eV": -3.7, "upper_mark_eV": -0.6}, "S 3p": {"electrons_per_atom": 5.0, "centre_eV": -3.23, "lower_mark_eV": -4.6, "upper_mark_eV": -1.1}}, "shares_within_0.3_eV_of_the_valence_band_top_percent": {"Te 5p": 55, "Cu 3d": 22, "S 3p": 8, "La 4f": 5, "La 5d": 4, "Sr 4d": 2, "the rest": 3}, "shares_within_0.3_eV_of_the_conduction_band_bottom_percent": {"La 5d": 57, "Sr 4d": 21, "Te 5p": 6, "Cu 3d": 4, "S 3p": 3, "La 4f": 2, "the rest": 7}, "shares_of_the_highest_filled_state_percent": {"Te 5p": 58, "Cu 3d": 19, "La 4f": 9, "S 3p": 9, "the rest": 5}, "shares_of_the_lowest_empty_state_percent": {"La 5d": 57, "Sr 4d": 23, "Cu 3d": 6, "S 3p": 4, "Te 5p": 4, "the rest": 6}}, "ground_state": {"method": "r²SCAN+rVV10", "program": "our DFT code", "energy_above_hull_meV_per_atom": 84, "magnetic_order": "none"}, "notes_on_the_results": {"notes": ["Part of La 5d lies far down, among the s bands, which pull its lower mark down to −10.0 eV, and can pull its centre too, which comes out at −3.14 eV, so neither is given as a value."]}, "run_times": {"this_property": ["Our DFT code, r²SCAN+rVV10 single point with density of states, 2 runs (12 atoms, 108 k-points, 980-point k-mesh for the density of states): 38 to 40 s each on 16 vCPUs (AMD EPYC).", "Of these, the runs added for the analysis of the shells (methods run: r²SCAN+rVV10) used 11 vCPU-minutes.", "Of these, the runs added for the analysis of the band edges (methods run: r²SCAN+rVV10) used 10 vCPU-minutes.", "A calculation may also rest on runs that weren't added for it."]}}